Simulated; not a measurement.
{"formula": "Cs2Zn3SiAs4", "space_group": "C222", "property": "spin–orbit splittings at the band edges", "method": {"name": "r²SCAN with spin–orbit coupling", "program": "dft", "known_error": "In our tests on 11 semiconductors with no atom heavier than tellurium, r²SCAN's split-off energies were typically 5% under the measured ones (in Carrier and Wei, arXiv:cond-mat/0403409), while its gaps are usually too narrow, and its spin splittings have had only one test against measurement (Sakano et al., arXiv:1205.3005)."}, "notes": ["The bands, and so the gap, were made self-consistent with spin–orbit coupling, with no atom moved."], "caution": "Some of these results are doubtful; see the notes after them.", "values": {"r²SCAN_gap_without_the_coupling_eV": 0.41, "r²SCAN_gap_with_the_coupling_eV": 0.33, "valence_top_at": "Γ", "conduction_bottom_at": "Γ", "valence_spin_splitting_meV": 0, "valence_spin_splitting_coefficient_α_eV_Å": 0.08, "conduction_spin_splitting_meV": 0, "conduction_spin_splitting_coefficient_α_eV_Å": 0.06}, "structure": {"cell": {"a": 5.771, "b": 15.145, "c": 5.755}, "sites": [["Cs", "4k", 0.25, 0.25, 0.2392], ["Zn", "2a", 0, 0, 0], ["Zn", "2b", 0, 0.5, 0], ["Zn", "2c", 0.5, 0, 0.5], ["Si", "2d", 0, 0, 0.5], ["As", "8l", 0.2347, 0.0977, 0.7337]], "relaxed_in": "r²SCAN+rVV10", "starting_structure": "a calculated one, made by putting other elements into a structure from the Materials Project or the Crystallography Open Database and relaxing it with the learned potential PET-OMat"}, "ground_state": {"method": "r²SCAN+rVV10", "program": "dft", "energy_above_hull_meV_per_atom": 0, "magnetic_order": "none"}, "notes_on_the_results": {"notes": ["r²SCAN's gap with the coupling, 0.33 eV, is well under HSE06's with spin–orbit coupling, 0.71, which can make the spin splittings many times too large.", "Without the coupling, the valence edge at Γ has three levels within 348 meV. With it, the second pair of levels there lies 131 meV lower than the first, and the third 492 meV lower. The closest fit to one threefold level has a split-off energy of 296 meV. That doesn't count as a value, since levels so far apart may be unrelated, and fit by chance.", "Without the coupling, the conduction edge isn't a threefold level that lies clear of the other bands, so it gets no split-off energy.", "Spins at the valence edge: the band's two branches lie within 1 meV of each other. Near Γ they part by 2αk, with a linear coefficient α of 0.08 eV Å along [0 0 1], under 0.05 along [0 1 0], and next to nothing at right angles to both. The spins point towards the point or away from it, in a radial pattern. Their component along any one axis makes up at most 77% of their squared length, with each direction of k weighted by its splitting squared. But the spin–orbit field that splits the branches keeps less to one axis than the spins do, since they follow it more fully along some axes than along others. The field's share, which is the largest α² over the sum of α² along α's three principal axes, is 72%, and counts as the overall share. Rashba's pattern makes up 0% of the spins' squared length, with the same weights.", "Spins at the conduction edge: the band's two branches lie within 1 meV of each other. Near Γ they part by 2αk, with a linear coefficient α of 0.06 eV Å across [0 1 0] and next to nothing along it. The spins turn the opposite way to k as k goes round the point, in Dresselhaus's pattern. Their component along any one axis makes up at most 53% of their squared length, with each direction of k weighted by its splitting squared. Rashba's pattern makes up 0% of the spins' squared length, with the same weights.", "The remaining notes are on the crystal's structure and ground state.", "In r²SCAN+rVV10, a gap as narrow as this crystal's is often half the real one, or less."]}, "run_times": {"this_property": ["r²SCAN single point, 2 runs (10 atoms): 7 s (36 k-points) and 28 s (160 k-points) on 4 vCPUs.", "r²SCAN single point with band energies (10 atoms, 120 k-points, bands at 104 k-points): 11 s on 16 vCPUs (AMD EPYC).", "r²SCAN single point with band energies (10 atoms, 120 k-points, bands at 4 k-points): 10 s on 4 vCPUs (AMD EPYC).", "r²SCAN+SOC single point with band energies (10 atoms, 75 k-points, with a search for the band edges over many further k-points): 25 s on 16 vCPUs (AMD EPYC).", "Together these used 13 vCPU-minutes."]}}